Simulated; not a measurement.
{"formula": "LiNpI6", "space_group": "P-31m", "property": "effective masses", "method": {"name": "r²SCAN+rVV10 without spin–orbit coupling or phonons, as the bare bands' conductivity masses, averaged over each edge's carriers at 300 K", "program": "The DFT code and BoltzTraP2 26.3.1", "known_error": "We have no test on magnets or on f bands, whose masses depend strongly on the functional."}, "notes": ["A carrier's mass is the harmonic mean over directions.", "The distance to the next band is the least at one k-point, among the states within 0.1 eV of the edge.", "The masses are averaged over magnetic domains.", "The moments are held in their order, which a real crystal may have lost at 300 K. Another order, even of nearly the same energy, can halve or double a heavy mass.", "In reality an actinide's 5f bands are much changed by spin–orbit coupling and by correlation, which are left out, so the figures for any edge that is made of them are only a rough guide.", "The remaining notes are on the crystal's structure and ground state.", "A partly filled 5f shell has several states in r²SCAN, and a calculation can end in one that is up to 0.1 eV per atom above the lowest, with another gap and another ranking of the magnetic orders.", "The ground state's moments on neptunium are the spins alone, without the orbital moments that spin–orbit coupling brings. The real moments on neptunium, and their order, may be quite different, or they may vanish.", "r²SCAN puts the filled 5f levels of neptunium too high and the empty ones too low, so the real gap may be much wider than r²SCAN's, as it was by 1.5 to 2 eV in our tests of three dioxides.", "r²SCAN+rVV10 can choose the wrong magnetic order, or give one to a crystal that really has none."], "caution": "The crystal's structure or ground state is in some doubt; see the notes after the results.", "values": {"electron_mass_mₑ": 1.9, "electron_masses_by_direction_mₑ": {"in the ab plane": 1.7, "along c": 2.6}, "electron_density_of_states_mass_mₑ": 2.2, "effective_density_of_conduction_states_at_300_K_per_cm3": 8.1e+19, "distance_to_the_next_conduction_band_of_its_spin_eV": 0.06, "hole_mass_mₑ": 2.8, "hole_masses_by_direction_mₑ": {"in the ab plane": 2.0, "along c": 13}, "hole_density_of_states_mass_mₑ": 3.6, "effective_density_of_valence_states_at_300_K_per_cm3": 1.7e+20, "distance_to_the_next_valence_band_of_its_spin_eV": 0.11}, "structure": {"cell": {"a": 7.164, "c": 7.093}, "sites": [["Li", "1a", 0, 0, 0], ["Np", "1b", 0, 0, 0.5], ["I", "6k", 0.3272, 0, 0.2512]], "relaxed_in": "r²SCAN+rVV10", "starting_structure": "a calculated one, made by putting other elements into a structure from the Materials Project or the Crystallography Open Database and relaxing it with the learned potential PET-OMat"}, "ground_state": {"method": "r²SCAN+rVV10", "program": "dft", "energy_above_hull_meV_per_atom": 91, "magnetic_order": "antiferromagnetic"}, "notes_on_the_results": {"notes": ["The magnetic cell is twice as large as the crystal's primitive cell. That folds the bands, so the next band can be the same one, brought from another wavevector.", "The remaining notes are on the crystal's structure and ground state.", "The crystal's relaxation moved far from the starting structure.", "The crystal's relaxation began in space group C2/m with 8 atoms in the primitive cell, and ended within 0.03 Å of the higher symmetry of space group P-31m."]}, "run_times": {"this_property": ["r²SCAN+rVV10 single point with band energies, 6 runs (16 atoms, 80 k-points, spin-polarised): from 2.9 min (bands at 1 k-point) to 11 min (bands at 267 k-points) on 16 vCPUs (Intel Xeon), summing to 40 min.", "BoltzTraP2, band interpolation and Boltzmann transport (16 atoms, 16 bands, 550 irreducible k-points): 7 s on 4 vCPUs (AMD EPYC).", "Together these used 11 vCPU-hours."]}}